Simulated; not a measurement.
{"formula": "Li3BiMnO6", "space_group": "C2", "property": "Bader charges", "method": {"name": "r²SCAN+U (U = 1.7 eV on Mn), with Bader's analysis of the density", "program": "our DFT code", "known_error": "In our tests on over 100 crystals, our DFT code's and VASP's mean charges of an element differed by 0.01 e in the median, and by about 0.3 e at most, in perchlorates, where our DFT code's match a calculation with all the electrons."}, "notes": ["A Bader charge is not an oxidation state: in a salt it's usually smaller, and in an alloy it also counts how the atoms share the space.", "Our own script averages the atoms' charges, and gives any maximum of the density on a bond between two like atoms of a non-metal or metalloid to those atoms.", "The values leave out spin–orbit coupling.", "The remaining notes are on the crystal's structure and ground state.", "In our tests on oxides, the gap in r²SCAN with a U missed measured ones by 0.5 eV on average, and was about as often too wide as too narrow.", "r²SCAN+U can choose the wrong magnetic order, or give one to a crystal that really has none."], "structure": {"cell": {"a": 5.106, "b": 9.308, "c": 5.124, "beta": 103.92}, "sites": [["Li", "2a", 0, 0, 0], ["Li", "2a", 0, 0.3381, 0], ["Li", "2b", 0, 0.2228, 0.5], ["Bi", "2b", 0, 0.5559, 0.5], ["Mn", "2b", 0, 0.8799, 0.5], ["O", "4c", 0.2096, 1.0223, 0.7232], ["O", "4c", 0.2149, 0.7307, 0.7056], ["O", "4c", 0.2549, 0.8929, 0.2777]], "relaxed_in": "r²SCAN+U (U = 1.7 eV on Mn)", "starting_structure": "a calculated one from the Open Quantum Materials Database"}, "values": {"mean_charges_e": {"Li": 0.91, "Bi": 2.56, "Mn": 1.99, "O": -1.21}, "mean_basin_volumes_Å3": {"Li": 3.2, "Bi": 12.7, "Mn": 6.7, "O": 14.9}}, "ground_state": {"method": "r²SCAN+U", "program": "our DFT code", "energy_above_hull_meV_per_atom": 66, "magnetic_order": "antiferromagnetic"}, "run_times": {"this_property": ["Our DFT code, r²SCAN+U single point with Bader charges (22 atoms, 160 k-points, spin-polarised): 28 s on 16 vCPUs (AMD EPYC)."]}}